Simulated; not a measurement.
{"formula": "Ca2AgZn16", "space_group": "R3m", "property": "Bader charges", "method": {"name": "r²SCAN, with Bader's analysis of the density", "program": "our DFT code", "known_error": "In our tests on over 100 crystals, our DFT code's and VASP's mean charges of an element differed by 0.01 e in the median, and by about 0.3 e at most, in perchlorates, where our DFT code's match a calculation with all the electrons."}, "notes": ["Sites are numbered by element in the order of the structure's list, and are given only where an element's atoms differ by 0.05 e or more.", "A Bader charge is not an oxidation state: in a salt it's usually smaller, and in an alloy it also counts how the atoms share the space.", "Our own script averages the atoms' charges, and gives any maximum of the density on a bond between two like atoms of a non-metal or metalloid to those atoms.", "Electrons between the atoms, as in an electride, count as an atom's unless the density has a maximum there."], "values": {"mean_charges_e": {"Ca": 1.36, "Ag": -0.41, "Zn": -0.14}, "charges_of_unlike_sites_e": {"Zn1": -0.03, "Zn2": -0.17, "Zn3": -0.11, "Zn4": -0.21, "Zn5": -0.13}, "mean_basin_volumes_Å3": {"Ca": 13.9, "Ag": 19.3, "Zn": 16.0}}, "structure": {"cell": {"a": 8.992, "c": 12.989}, "sites": [["Ca", "3a", 0, 0, 0], ["Ca", "3a", 0, 0, 0.3187], ["Ag", "3a", 0, 0, 0.5596], ["Zn", "3a", 0, 0, 0.7662], ["Zn", "9b", 0.1631, 0.8369, 0.1462], ["Zn", "9b", 0.1682, 0.8318, 0.492], ["Zn", "9b", 0.1699, 0.8301, 0.8379], ["Zn", "18c", 0.0364, 0.3694, 0.3251]], "relaxed_in": "r²SCAN", "starting_structure": "a calculated one from the Alexandria database"}, "ground_state": {"method": "r²SCAN", "program": "our DFT code", "energy_above_hull_meV_per_atom": 14, "magnetic_order": "none"}, "run_times": {"this_property": ["Our DFT code, r²SCAN single point with Bader charges (19 atoms, 400 k-points): 22 s on 16 vCPUs (AMD EPYC)."]}}